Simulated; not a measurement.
{"formula": "LuAuIn", "space_group": "P-62m", "property": "phonon-limited electrical resistivity", "method": {"name": "An attempt at harmonic phonons and their coupling to the electrons by linear response in PBEsol, with spin–orbit coupling, and then at the Boltzmann equation, whose result our own script scales to the converged plasma energy", "program": "dft"}, "notes": ["The second relaxation has no spin–orbit coupling.", "It's in PBEsol since we don't run r²SCAN's linear response with spin–orbit coupling."], "caution": "Some of these results are doubtful; see the notes after them.", "structure": {"cell": {"a": 7.67, "c": 3.847}, "sites": [["Lu", "3f", 0.4015, 0, 0], ["Au", "1a", 0, 0, 0], ["Au", "2d", "1/3", "2/3", 0.5], ["In", "3g", 0.735, 0, 0.5]], "relaxed_in": "r²SCAN", "starting_structure": "a calculated one from the Materials Project"}, "values": {"resistivity_300K_microohm_cm": null}, "ground_state": {"method": "r²SCAN", "program": "dft", "energy_above_hull_meV_per_atom": 0, "magnetic_order": "none"}, "notes_on_the_results": {"notes": ["No value is given. In PBEsol it has an imaginary harmonic phonon, of 2.6i meV at q = (0, 0, 0.5) in the reciprocal axes of the cell that is given. The crystal may distort, or be held by its atoms' own motion, or the functional may be wrong. A mode this small can also come from too few k-points. In that phonon, Au has 74% of the atoms' mean square displacement and Lu 26%. That displacement is 74% along c and 26% in the plane of a and b. Of the mean square motion between Au and its nearest neighbours (In and Lu), 5% is along the bonds and the rest across them. There were 2 runs, in which the phonons' mesh, the k-points and the Fermi surface's mesh stood for supercells of the following widths. At 11, 34 and 91 Å, some phonons came out imaginary between the calculated wavevectors, and λ was 0.26. At 15, 30 and 106 Å, a calculated phonon was imaginary, at 2.6i meV. The last run that gave numbers is the one at 11, 34 and 91 Å.", "The run's numbers follow all the same. They may be far off.", "The DFT code relaxed the crystal again in PBEsol, where its volume is 2.3% smaller. Linear response gave its harmonic phonons and their coupling to the electrons, with spin–orbit coupling, on a mesh that stands for a supercell 11 Å wide. The electrons' smearing of 0.4 eV, with which the phonons were calculated, can hide a weak charge-density wave. For the sums over the Fermi surface, the phonons and their coupling were interpolated onto a much denser mesh.", "By the Boltzmann equation, phonons give a perfect crystal 34.6 μΩ cm at 300 K, as the inverse of its mean conductivity. It is 124 in the plane of a and b, and 14.1 along c.", "Carriers, in PBEsol: a plasma energy of 3.37 eV, 0.29 states per eV per atom at the Fermi level, and a root mean square speed of 0.56 × 10⁶ m/s. The plasma energy is a root mean square over directions. It is 1.49 in the plane of a and b, and 5.45 along c.", "Scattering: λ = 0.26, and λ_tr = 0.35 with each collision counted by how much it turns the current. Half of λ_tr comes from phonons under 7.8 meV. The lifetime, by Drude's formula, is 12.4 fs.", "In μΩ cm, the resistivity is 1207 λ_tr over the square of the plasma energy in eV, times 0.99 for how fully 300 K excites the phonons, and times 0.94 for the rest: the current favours the states that scatter least, and the bands change within kT of the Fermi level. With only the temperature and the phonons' excitation changed, as in Ziman's formula, it rises by 0.341% per K at 300 K, and falls to 7.64 μΩ cm at 77 K, where that formula errs high. Half of the resistivity at 77 K comes from phonons under 7.2 meV.", "The mean free path, weighted by the current, is 7.19 nm. A square wire 8 nm wide along c, the best of three directions at right angles, would have 17.6 μΩ cm, if its walls scatter every electron diffusely. Wires in other directions may differ: in our two tests on cubic metals, they gave up to 7% more in NiAl, and about twice as much in ReO₃.", "By Drude's formula, the resistivity is scaled from the plasma energy on the Fermi surface's mesh to the converged one. The mean free path isn't scaled, and its change with the mesh isn't given. With an eighth of the points on the mesh for the Fermi surface, the resistivity comes out 6% lower, and changes by up to 7% along single directions, and the wire's differs by 6%. That is usually mostly the coarser mesh's own error, and no error bar. The full mesh's density of states is within 3% of the converged one. These numbers are from the run at 11, 34 and 91 Å. At q = (0, 0, 0.5) and q = (0.5, 0, 0.5) in the reciprocal axes of the cell that is given, where a distortion would double the primitive cell, the phonons are merely interpolated, so an instability there could be missed. The usual correction of the interpolated phonons, from a finer mesh of k-points, couldn't be had, so they are interpolated plainly, which can put λ a fifth or more off."], "on_the_method": {"known_error": "In our tests on 16 heavy metals it gave 0.6 to 1.3 times the measured resistivities, and typically 0.85 times. Those runs had passed the checks that this one failed."}}, "run_times": {"this_property": ["PBEsol single point, 2 runs (9 atoms): 11 s (54 k-points) and 30 s (637 k-points) on 4 vCPUs (Intel Xeon).", "PBEsol relaxation (9 atoms, 250 k-points, 6 steps): 15 s on 4 vCPUs (AMD EPYC).", "PBEsol relaxation (9 atoms, 637 k-points, 5 steps): 16 s on 16 vCPUs (Intel Xeon).", "PBEsol+SOC DFPT electron–phonon coupling with its ground state, Boltzmann resistivity and Eliashberg equations (9 atoms, 324 k-points, 12-point q-mesh, 6,144-point fine k- and q-mesh): 56 min on 60 vCPUs (AMD EPYC).", "PBEsol+SOC DFPT electron–phonon coupling with its ground state, Boltzmann resistivity and Eliashberg equations, stopped early after an imaginary phonon (9 atoms, 128 k-points, 16-point q-mesh): 12 min on 60 vCPUs (AMD EPYC).", "Together these used 69 vCPU-hours."]}}